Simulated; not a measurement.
{"formula": "RbCuTeSe3", "space_group": "P2_1/m", "property": "Bader charges", "method": {"name": "r²SCAN+rVV10, with Bader's analysis of the density", "program": "our DFT code", "known_error": "In our tests on over 100 crystals, our DFT code's and VASP's mean charges of an element differed by 0.01 e in the median, and by about 0.3 e at most, in perchlorates, where our DFT code's match a calculation with all the electrons."}, "notes": ["Sites are numbered by element in the order of the structure's list, and are given only where an element's atoms differ by 0.05 e or more.", "A Bader charge is not an oxidation state: in a salt it's usually smaller, and in an alloy it also counts how the atoms share the space.", "Our own script averages the atoms' charges, and gives any maximum of the density on a bond between two like atoms of a non-metal or metalloid to those atoms.", "Electrons between the atoms, as in an electride, count as an atom's unless the density has a maximum there.", "The values leave out spin–orbit coupling.", "The remaining notes are on the crystal's structure and ground state.", "r²SCAN+rVV10 puts Cu's and Ag's filled d levels too high, so such a compound's gap is typically 0.6 to 1.1 eV too narrow, and can close."], "values": {"mean_charges_e": {"Rb": 0.8, "Cu": 0.36, "Te": 0.94, "Se": -0.7}, "charges_of_unlike_sites_e": {"Se1": -0.74, "Se2": -0.65, "Se3": -0.7}, "mean_basin_volumes_Å3": {"Rb": 27.8, "Cu": 13.9, "Te": 22.3, "Se": 33.4}}, "structure": {"cell": {"a": 9.311, "b": 4.056, "c": 9.432, "beta": 109.45}, "sites": [["Rb", "2e", 0.2033, 0.25, 0.2488], ["Cu", "2e", 0.0682, 0.25, 0.5758], ["Te", "2e", 0.6726, 0.25, 0.159], ["Se", "2e", 0.1228, 0.25, 0.8564], ["Se", "2e", 0.529, 0.25, 0.8244], ["Se", "2e", 0.7927, 0.25, 0.4612]], "relaxed_in": "r²SCAN+rVV10", "starting_structure": "a calculated one from the Alexandria database"}, "ground_state": {"method": "r²SCAN+rVV10", "program": "our DFT code", "energy_above_hull_meV_per_atom": 46, "magnetic_order": "none"}, "notes_on_the_results": {"notes": ["The basins leave out 2% of the cell, where the density is under 0.001 electrons per bohr³."]}, "run_times": {"this_property": ["Our DFT code, r²SCAN+rVV10 single point with Bader charges (12 atoms, 300 k-points): 41 s on 16 vCPUs (Intel Xeon)."]}}